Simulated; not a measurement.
{"formula": "LaAl", "space_group": "Cmcm", "property": "electric field gradients and quadrupole couplings", "method": {"name": "r²SCAN", "program": "dft", "known_error": "In our tests on 74 crystals, 83 quadrupole couplings of various elements lay typically 10% from the measured ones, and within 25% four times in five, though small ones can be far off."}, "notes": ["The gradients are for atoms at rest. Vzz is the tensor's principal value of largest size. A coupling is the size of eQVzz/h, for the isotope's tabulated quadrupole moment Q (Stone, IAEA, INDC(NDS)-0833, 2021). A site's number counts its element's sites in the structure's order."], "caution": "Some of these results are doubtful; see the notes after them.", "structure": {"cell": {"a": 9.473, "b": 7.794, "c": 5.757}, "sites": [["La", "8g", 0.1768, 0.3374, 0.25], ["Al", "4a", 0, 0, 0], ["Al", "4c", 0, 0.6991, 0.25]], "relaxed_in": "r²SCAN", "starting_structure": "a calculated one from the Materials Project"}, "values": {"sites": {"La": {"Vzz_1e21_V_per_m2": -12.6, "asymmetry": 0.34, "isotope": "139La", "quadrupole_coupling_size_MHz": 62.5, "highest_NQR_line_MHz": 13.2}, "Al1": {"Vzz_1e21_V_per_m2": 1.14, "asymmetry": 0.64, "Vzz_axis": "towards a neighbouring Al", "isotope": "27Al", "quadrupole_coupling_size_MHz": 4.04, "highest_NQR_line_MHz": 1.13}, "Al2": {"Vzz_1e21_V_per_m2": -1.7, "asymmetry": 0.98, "isotope": "27Al", "quadrupole_coupling_size_MHz": 6.02, "highest_NQR_line_MHz": 1.6}}}, "ground_state": {"method": "r²SCAN", "program": "dft", "energy_above_hull_meV_per_atom": 0, "magnetic_order": "none"}, "notes_on_the_results": {"notes": ["By Löwdin's projections, Al1's p orbital along the axis of Vzz holds 0.68 electrons, and the two across it 0.79 each on average; Al2's p orbital along the axis of Vzz holds 0.83 electrons, and the two across it 0.72 each on average. These counts move charge from anions to cations, so they compare only between sites with like neighbours, and to about 0.03 electron. So small an imbalance says little about the gradient.", "At La, a coarser mesh of k-points may change the gradient by up to a quarter, or by 0.04 × 10²¹ V/m² where it is small.", "Where the asymmetry is near 1, Vzz's sign and axis say little."]}, "run_times": {"this_property": ["r²SCAN single point with electric field gradients, 2 runs (8 atoms): 6 s (896 k-points) and 7 s (1,936 k-points) on 16 vCPUs (AMD EPYC).", "r²SCAN single point (8 atoms, 420 k-points): 11 s on 4 vCPUs (AMD EPYC).", "Together these used 4.2 vCPU-minutes."]}}